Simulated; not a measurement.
{"formula": "Ti5Fe4Al", "space_group": "P4/mmm", "property": "magnetocrystalline anisotropy and orbital moments", "method": {"name": "r²SCAN with spin–orbit coupling, in the projected form, by second variation, summed by tetrahedra", "program": "dft", "known_error": "On 20 ferromagnetic metals in our tests, given their measured structures and orders, it had the measured easy direction for 16 and the anisotropy constant within a factor of two for 10, but another order can reverse its sign. r²SCAN has no unique form for spins that can tilt. On 60 random magnets with small cells, in the DFT code but with smearing, older PAW data and coarser k-meshes, the spin–orbit part in its multicollinear form, which we trust less, differed from the projected form's by a median of 21%, and had the other sign for 6. In the projected form, second variation came within 10% of self-consistent runs for 56 of the 58 of those that had both."}, "notes": ["The anisotropy is for 0 K, and includes the dipolar energy. We haven't tested the orbital moments against measurements.", "An element's sites are numbered as they come in the structure.", "The remaining notes are on the crystal's structure and ground state.", "r²SCAN puts the magnetic metals Cr, Fe and Co too low in energy beside many of their compounds, so one that has been made can seem unstable, most of all where that element is among its competing phases.", "r²SCAN can give a metal moments that are too large, or that the real one lacks, and can choose the wrong order."], "caution": "The crystal's structure or ground state is in some doubt; see the notes after the results.", "structure": {"cell": {"a": 3.036, "c": 15.182}, "sites": [["Ti", "1a", 0, 0, 0], ["Ti", "2g", 0, 0, 0.1949], ["Ti", "2g", 0, 0, 0.3854], ["Fe", "2h", 0.5, 0.5, 0.0984], ["Fe", "2h", 0.5, 0.5, 0.2976], ["Al", "1d", 0.5, 0.5, 0.5]], "relaxed_in": "r²SCAN", "starting_structure": "a calculated one from the Alexandria database"}, "values": {"anisotropy_constant_MJ_per_m3": 0.15, "anisotropy_energy_meV_per_magnetic_atom": 0.033, "easy_axis": "c", "direction_is_clear_of_the_k_point_error": true, "spin_magnetisation_T": 0.15, "orbital_moments_μB": {"spins along c": {"Ti1": -0.021, "Ti2": -0.02, "Ti3": -0.013, "Fe1": 0.044, "Fe2": 0.031}, "spins along a": {"Ti1": -0.021, "Ti2": -0.019, "Ti3": -0.013, "Fe1": 0.041, "Fe2": 0.03}}}, "ground_state": {"method": "r²SCAN", "program": "dft", "energy_above_hull_meV_per_atom": 19, "magnetic_order": "ferrimagnetic", "kind_of_order_is_decided_in_this_method": false}, "notes_on_the_results": {"notes": ["Spin–orbit coupling is added to the collinear state by second variation. In r²SCAN the spin moments within atomic spheres are Ti1 −0.89, Ti2 −0.83, Ti3 −0.47, Fe1 1.86, Fe2 1.73 μB. The magnetic atoms are taken to be those of Fe1 and Fe2.", "The easy axis is c. Spins at right angles to it, along a, cost 0.0331 meV per magnetic atom more, so K = 0.152 MJ/m³, to within about 0.014 from the k-points and how they are summed.", "In meV per magnetic atom, the energy along a less that along c is made of +0.0303 from spin–orbit coupling in second variation with smearing, +0.0029 from removing the smearing and +0.0000 from the dipolar fields between the atoms (without a sample's shape). Half the change in each element's spin–orbit energy is Ti +0.0072, Fe +0.0239, Al −0.0004. That splits what two elements cause together equally between them, and would add up to the first part if second order were exact.", "Orbital moments are means over a site's atoms, projected on orthogonalised (Löwdin) atomic orbitals, in second variation, and positive where parallel to the atom's spin.", "The anisotropy field 2|K|/M would be 2.55 T and the hardness 2.92, but no field, magnetic hardness or energy product is given as a value where μ₀M is under 0.2 T.", "The dipolar part is summed over the spin density of the run without spin–orbit coupling. It leaves out each atom's field on itself, taking an atom to be all the points that lie nearest to it. With touching spheres as the atoms, it would be +0.0004 meV per magnetic atom, in place of +0.0000.", "In its projected form, r²SCAN sees the spin density only along the direction that is being tested, so a tilt of the spins away from that direction has no exchange field.", "The finest k-mesh has 2,304 points. The directions' energies are summed on it by tetrahedra, which have no smearing but converge more slowly with the k-mesh. The density, the spin and orbital moments and the elements' shares have a Gaussian smearing of 0.1 eV. The PAW data and the cutoff, of 561 eV, are the defaults of the DFT code.", "The remaining notes are on the crystal's structure and ground state.", "The magnetic order is undecided, since the lowest states are too close to rank with confidence."]}, "run_times": {"this_property": ["r²SCAN single point (10 atoms, 288 k-points, spin-polarised): 30 s on 4 vCPUs (Intel Xeon).", "NumPy and SciPy, dipolar sum over the spin density: 7 s on 4 vCPUs (Intel Xeon).", "r²SCAN single point with force-theorem magnetic anisotropy, continued from the converged state (10 atoms, 288 k-points, 2,304-point k-mesh for the non-self-consistent bands, spin-polarised): 3.5 min on 4 vCPUs (Intel Xeon).", "Together these used 17 vCPU-minutes."]}}